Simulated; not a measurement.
{"formula": "SrFe12O19", "space_group": "P6_3/mmc", "property": "relaxed structure and ground state", "method": {"name": "revPBE", "program": "dft", "in_general": "The crystal is relaxed with density functional theory in a plane-wave PAW code, using revPBE, a GGA functional, with spin. DFT starts from a learned potential's guess (PET-MAD or PET-OMat) where that lies near the starting structure, and from the starting structure too where the guess goes far. A few collinear magnetic orders are tried wherever a moment survives, and the relaxation keeps the starting symmetry unless such an order lowers it. All this is at 0 K, for perfectly ordered crystals, without zero-point energy, spin–orbit coupling, a Hubbard U or long-range dispersion forces.", "caveats": ["The ground state's runs didn't search the filling of the open d or f shell, so a state of lower energy, perhaps with a gap, may have been missed."]}, "structure": {"cell": {"a": 5.914, "c": 23.364}, "sites": [["Sr", "2c", "1/3", "2/3", 0.25], ["Fe", "2a", 0, 0, 0], ["Fe", "2b", 0, 0, 0.25], ["Fe", "4f", "1/3", "2/3", 0.526], ["Fe", "4f", "1/3", "2/3", 0.6905], ["Fe", "12k", 0.1693, 0.3386, 0.109], ["O", "4e", 0, 0, 0.1518], ["O", "4f", "1/3", "2/3", 0.0555], ["O", "6h", 0.8182, 0.6364, 0.25], ["O", "12k", 0.1589, 0.3178, 0.5521], ["O", "12k", 0.4984, 0.9968, 0.152]], "relaxed_in": "revPBE", "starting_structure": "a measured one from the Crystallography Open Database", "before_relaxation": {"space_group": "P6_3/mmc", "cell": {"a": 5.886, "c": 23.054}, "sites": [["Sr", "2c", "1/3", "2/3", 0.25], ["Fe", "2a", 0, 0, 0], ["Fe", "2b", 0, 0, 0.25], ["Fe", "4f", "1/3", "2/3", 0.5258], ["Fe", "4f", "1/3", "2/3", 0.6902], ["Fe", "12k", 0.1674, 0.3348, 0.1091], ["O", "4e", 0, 0, 0.1527], ["O", "4f", "1/3", "2/3", 0.0602], ["O", "6h", 0.8185, 0.637, 0.25], ["O", "12k", 0.1596, 0.3192, 0.5553], ["O", "12k", 0.4871, 0.9742, 0.1533]]}}, "values": {"volume_Å3_per_atom": 11.06, "density_g_per_cm3": 4.98, "formation_energy_eV_per_atom": -1.264, "band_gap_eV": 0.08, "least_direct_gap_eV": 0.4, "magnetic_order": "ferrimagnetic", "net_spin_moment_μB_per_formula_unit": 20.0, "largest_atomic_spin_moment_μB": 3.62}, "measured": ["Measured at 293 K: a = 5.886 Å and c = 23.054 Å (Lepoittevin, Journal of Solid State Chemistry, 2016; COD 1561394). The relaxed volume is 2.3% larger. In the measured cell, the relaxed fractional coordinates put every atom within 0.12 Å of its measured place."], "notes_on_the_results": {"notes": ["Relaxed SrFe₁₂O₁₉: space group P6_3/mmc, 64 atoms in the primitive cell, 11.06 Å³ per atom, 4.98 g/cm³", "Neighbours: Sr has 12 O (6 at 2.85 and 6 at 2.96 Å) [SrO₁₂ anticuboctahedron]. Fe1 and Fe4 have 6 O at 1.94 to 2.08 Å [FeO₆ octahedron, angles 80 to 100°]. Fe2 has 5 O (3 at 1.86 and 2 at 2.29 Å) [distorted FeO₅ trigonal bipyramid]. Fe3 has 4 O (3 at 1.89 and 1 at 1.90 Å) [FeO₄ tetrahedron]. Fe5 has 6 O at 1.96 to 2.15 Å [FeO₆ octahedron, angles 82 to 97°]. O1 has 4 Fe (3 at 2.00 and 1 at 2.29 Å). O2 and O4 have 4 Fe at 1.89 to 2.15 Å. O3 has 3 Fe (1 at 1.86 and 2 at 2.08 Å) and 2 Sr at 2.96 Å. O5 has 3 Fe (1 at 1.94 and 2 at 1.96 Å) and 1 Sr at 2.85 Å. The shortest Fe–Fe distance is 2.78 Å and Sr–Fe 3.41 Å.", "Formation energy: −1.264 eV per atom, from fcc Sr (space group Fm-3m, ferromagnetic in revPBE, unlike the real metal), ferromagnetic bcc Fe (space group Im-3m) and O₂ molecules.", "Magnetism: ferrimagnetic, with a net moment of 20.00 μB per formula unit (μ₀M = 0.659 T). Spins are parallel out to 3.08 Å, and opposed in all of the Fe1–Fe3 pairs at 3.47 Å and in all of the Fe4–Fe5 pairs at 3.52 Å. The moments within atomic spheres, whose radii are about 0.4 of each atom's shortest bond and so grow with it, are Fe1 3.62, Fe2 3.30, Fe3 −3.24, Fe4 −3.22, Fe5 3.57, O1 0.41, O2 0.12, O3 0.08, O4 0.09, O5 0.19 μB.", "This is the lowest state found from 113 collinear starts. On one structure close to the final one, rougher runs with fewer k-points give the states these energies in meV per Fe, by the share of pairs that are opposed: this order (none of Fe4–Fe4 at 2.78 Å, none of Fe1–Fe5 at 3.08 Å, all of Fe1–Fe3 at 3.47 Å and all of Fe2–Fe4 at 3.69 Å), −406; all of Fe4–Fe4 at 2.78 Å, none of Fe1–Fe5 at 3.08 Å, all of Fe1–Fe3 at 3.47 Å and half of Fe2–Fe4 at 3.69 Å, −382; none of Fe4–Fe4 at 2.78 Å, none of Fe1–Fe5 at 3.08 Å, all of Fe1–Fe3 at 3.47 Å and none of Fe2–Fe4 at 3.69 Å, −357; parallel, 0. With each relaxed and with the full k-points, this state lies 323 meV per Fe below parallel spins. The list leaves out further states, from −308 up.", "Band gap (revPBE): 0.08 eV, from the top of the valence bands at a point near k = (0.09, 0, 0) in the majority spin to the bottom of the conduction bands at Γ in the other. At their nearest, the two edges' k-points lie 0.11 Å⁻¹ apart. The least direct gap within one spin is 0.40 eV, at Γ. Here k is in the reciprocal axes of the conventional cell."]}, "run_times": {"this_calculation": ["The learned potential PET-OMat, first guess at the structure, which DFT may not use (64 atoms): 16 s on 4 vCPUs (Intel Xeon).", "revPBE single point, 3 runs (64 atoms): from 29 s (50 k-points, light settings) to 64 s (16 k-points, spin-polarised) on 4 vCPUs (AMD EPYC), summing to 2.2 min.", "revPBE single point, 113 runs (spin-polarised): from 18 s to 8.5 min (both of those: 64 atoms, 50 k-points, light settings) on 16 vCPUs, summing to 2.7 h.", "revPBE single point (64 atoms, 50 k-points, spin-polarised, light settings): 89 s on 32 vCPUs (AMD EPYC).", "revPBE relaxation, 9 runs (64 atoms, spin-polarised): from 75 s (98 k-points, 7 steps) to 16 min (98 k-points, 12 steps) on 16 vCPUs, summing to 51 min.", "revPBE single point, 2 runs (64 atoms, 50 k-points, spin-polarised, light settings): 76 s to 2.7 min each on 16 vCPUs (AMD EPYC).", "revPBE relaxation (64 atoms, 98 k-points, spin-polarised, 9 steps): 1.7 h on 16 vCPUs (AMD EPYC).", "revPBE single point with band energies, 2 runs (64 atoms, 243 k-points, spin-polarised): 1.7 min (bands at 58 k-points) and 1.8 min (bands at 13 k-points) on 16 vCPUs.", "Together these used 86 vCPU-hours."]}}